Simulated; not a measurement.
{"formula": "ScRu5Ga4", "space_group": "P4/mmm", "property": "Bader charges", "method": {"name": "r²SCAN, with Bader's analysis of the density", "program": "our DFT code", "known_error": "In our tests on over 100 crystals, our DFT code's and VASP's mean charges of an element differed by 0.01 e in the median, and by about 0.3 e at most, in perchlorates, where our DFT code's match a calculation with all the electrons."}, "notes": ["Sites are numbered by element in the order of the structure's list, and are given only where an element's atoms differ by 0.05 e or more.", "A Bader charge is not an oxidation state: in a salt it's usually smaller, and in an alloy it also counts how the atoms share the space.", "Our own script averages the atoms' charges, and gives any maximum of the density on a bond between two like atoms of a non-metal or metalloid to those atoms.", "Electrons between the atoms, as in an electride, count as an atom's unless the density has a maximum there."], "caution": "The crystal's structure or ground state is in some doubt; see the notes after the results.", "values": {"mean_charges_e": {"Sc": 1.49, "Ru": -0.71, "Ga": 0.51}, "charges_of_unlike_sites_e": {"Ru1": -0.54, "Ru2": -0.96, "Ru3": -0.54, "Ga1": 0.48, "Ga2": 0.54}, "mean_basin_volumes_Å3": {"Sc": 9.6, "Ru": 17.3, "Ga": 11.2}}, "structure": {"cell": {"a": 3.059, "c": 15.034}, "sites": [["Sc", "1a", 0, 0, 0], ["Ru", "1d", 0.5, 0.5, 0.5], ["Ru", "2h", 0.5, 0.5, 0.1117], ["Ru", "2h", 0.5, 0.5, 0.3046], ["Ga", "2g", 0, 0, 0.2051], ["Ga", "2g", 0, 0, 0.4018]], "relaxed_in": "r²SCAN", "starting_structure": "a calculated one from the Alexandria database"}, "ground_state": {"method": "r²SCAN", "program": "our DFT code", "energy_above_hull_meV_per_atom": 70, "magnetic_order": "ferromagnetic", "kind_of_order_is_decided_in_this_method": false}, "notes_on_the_results": {"notes": ["The remaining notes are on the crystal's structure and ground state.", "The magnetic order is undecided, since the lowest states are too close to rank with confidence. DFT often gives a metal weak moments that the real one lacks, so this one's may not be real."]}, "run_times": {"this_property": ["Our DFT code, r²SCAN single point with Bader charges (10 atoms, 676 k-points, spin-polarised): 37 s on 16 vCPUs (AMD EPYC)."]}}